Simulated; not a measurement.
{"formula": "SmErS2Br2", "space_group": "Pmm2", "property": "effective masses", "method": {"name": "r²SCAN+rVV10 without spin–orbit coupling or phonons, as the bare bands' conductivity masses, averaged over each edge's carriers at 300 K", "program": "Our DFT code and BoltzTraP2 26.3.1", "known_error": "We have no test with 4f electrons in the core, and in our tests against HSE06 with spin–orbit coupling, r²SCAN's mean masses were 8% off for the electrons of 12 semiconductors and 13% off for the holes of nine, which were mostly too light."}, "notes": ["The layers lie in the ab plane.", "A carrier's mass is the harmonic mean over directions.", "The distance to the next band is the least at one k-point, among the states within 0.1 eV of the edge.", "Real 4f levels, which are left out, can lie within the gap, and then take the place of a band edge.", "Values are capped at 50 mₑ. A heavier mass is only rough, and the interpolation's noise can make it far too light.", "The remaining notes are on the crystal's structure and ground state.", "Sm and Er are calculated as trivalent, with their 4f electrons held in the core, so those moments and levels are left out. Their PAW files are pslibrary's, regenerated with an added f projector that was set by agreement with VASP.", "Sm's empty 4f level may really lie below the conduction band, and narrow the gap.", "The gap in r²SCAN+rVV10 is usually too narrow, unless a real 4f level lies inside it."], "caution": "The crystal's structure or ground state is in some doubt; see the notes after the results.", "structure": {"cell": {"a": 4.089, "b": 5.375, "c": 8.016}, "sites": [["Sm", "1a", 0, 0, 0], ["Er", "1d", 0.5, 0.5, 0.2882], ["S", "1b", 0, 0.5, 0.0658], ["S", "1c", 0.5, 0, 0.2383], ["Br", "1b", 0, 0.5, 0.5249], ["Br", "1c", 0.5, 0, 0.751]], "relaxed_in": "r²SCAN+rVV10", "starting_structure": "a calculated one from the Open Quantum Materials Database"}, "values": {"electron_mass_mₑ": 0.89, "electron_masses_by_direction_mₑ": {"along a": 0.59, "along c": 0.94, "along b": 1.6}, "electron_mass_within_layers_mₑ": 0.86, "electron_density_of_states_mass_mₑ": 1.1, "effective_density_of_conduction_states_at_300_K_per_cm3": 2.8e+19, "conduction_bottom_at": "Γ", "distance_to_the_next_conduction_band_eV": 0.3, "hole_mass_mₑ": 0.53, "hole_masses_by_direction_mₑ": {"along b": 0.21, "along a": 1.1, "along c": "over 50"}, "hole_mass_within_layers_mₑ": 0.36, "hole_density_of_states_mass_mₑ": 1.6, "effective_density_of_valence_states_at_300_K_per_cm3": 4.8e+19, "valence_top_at": "Γ", "distance_to_the_next_valence_band_eV": 0.07}, "ground_state": {"method": "r²SCAN+rVV10", "program": "our DFT code", "energy_above_hull_meV_per_atom": 37, "magnetic_order_without_4f_moments": "none"}, "notes_on_the_results": {"notes": ["Holes, whose edge lies at Γ: 0.21 mₑ along b, 1.05 along a and 140 along c, with a harmonic mean of 0.53. Within the layers the mass runs from 0.21 mₑ along b to 1.05 along a, with a harmonic mean of 0.36. Their density-of-states mass, with all bands and valleys, is 1.55 mₑ. At the edge's own wavevector, the next band lies 0.13 eV lower. Among the states within 0.1 eV of the edge, that vertical distance falls to about 0.07 eV.", "The remaining notes are on the crystal's structure and ground state.", "The crystal's relaxation moved far from the starting structure."]}, "run_times": {"this_property": ["Our DFT code, r²SCAN+rVV10 single point with band energies, 2 runs (6 atoms, 48 k-points): 7 s (bands at 1 k-point) and 16 s (bands at 64 k-points) on 4 vCPUs (Intel Xeon).", "Our DFT code, r²SCAN+rVV10 single point with band energies, 5 runs (6 atoms, 48 k-points): from 6 s to 15 s (both of those: bands at 320 k-points) on 16 vCPUs, summing to 51 s.", "BoltzTraP2, band interpolation and Boltzmann transport (6 atoms, 5 bands, 814 irreducible k-points): 34 s on 4 vCPUs (AMD EPYC).", "Together these used 17 vCPU-minutes."]}}